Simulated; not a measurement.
{"formula": "SrCo2SbF8", "space_group": "P-1", "property": "Bader charges", "method": {"name": "r²SCAN+U (U = 2.3 eV on Co), with Bader's analysis of the density", "program": "our DFT code", "known_error": "In our tests on over 100 crystals, our DFT code's and VASP's mean charges of an element differed by 0.01 e in the median, and by about 0.3 e at most, in perchlorates, where our DFT code's match a calculation with all the electrons."}, "notes": ["A Bader charge is not an oxidation state: in a salt it's usually smaller, and in an alloy it also counts how the atoms share the space.", "Our own script averages the atoms' charges, and gives any maximum of the density on a bond between two like atoms of a non-metal or metalloid to those atoms.", "Electrons between the atoms, as in an electride, count as an atom's unless the density has a maximum there.", "The values leave out spin–orbit coupling.", "The remaining notes are on the crystal's structure and ground state.", "r²SCAN+U can choose the wrong magnetic order, or give one to a crystal that really has none."], "caution": "The crystal's structure or ground state is in some doubt; see the notes after the results.", "values": {"mean_charges_e": {"Sr": 1.72, "Co": 1.22, "Sb": 2.27, "F": -0.8}, "mean_basin_volumes_Å3": {"Sr": 15.8, "Co": 12.2, "Sb": 15.0, "F": 13.8}}, "structure": {"cell": {"a": 4.02, "b": 5.385, "c": 7.757, "alpha": 83.99, "beta": 88.63, "gamma": 83.01}, "sites": [["Sr", "1a", 0, 0, 0], ["Co", "2i", 0.4627, 0.4656, 0.2243], ["Sb", "1b", 0, 0, 0.5], ["F", "2i", 0.0586, 0.7308, 0.7568], ["F", "2i", 0.0877, 0.752, 0.2844], ["F", "2i", 0.443, 0.2386, 0.4618], ["F", "2i", 0.4517, 0.2693, 0.9901]], "relaxed_in": "r²SCAN+U (U = 2.3 eV on Co)", "starting_structure": "a calculated one from the Alexandria database"}, "ground_state": {"method": "r²SCAN+U", "program": "our DFT code", "energy_above_hull_meV_per_atom": 281, "magnetic_order": "ferromagnetic", "kind_of_order_is_decided_in_this_method": false}, "notes_on_the_results": {"notes": ["The remaining notes are on the crystal's structure and ground state.", "The magnetic order is undecided, since the lowest states are too close to rank with confidence.", "The ground state's Fermi level lies about 0.2 eV above a gap of about 1.9 eV, with 1 electron between them for every 12 atoms, and about 0.2 eV below a gap of about 0.4 eV, with 1 hole between them for every 12 atoms.", "The crystal comes out as a metal with its U, which suits insulators: a U favours moments, and an order of charges or orbitals that would open a gap can be missed."]}, "run_times": {"this_property": ["Our DFT code, r²SCAN+U single point with Bader charges (12 atoms, 720 k-points, spin-polarised): 77 s on 16 vCPUs (AMD EPYC)."]}}